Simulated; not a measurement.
{"series": "Pairs of H in oxygen vacancies in amorphous Ga–Zn oxide (Ga:Zn = 2:1)", "what_changes": "the site, named by the metals about the O that was taken out", "about": "These values are gathered from the members' own records, and the series may have further members that aren't given here. A pair of members is compared in the methods that have both. The methods disagree on it if two put it in opposite orders, each by more than any stated margin, and it's otherwise too close to tell if one is within that margin. Signs are counted likewise. A percentage is null where the mean size is within the margin. Agreement between methods doesn't show that they're right.", "quantities": [{"quantity": "the level (+2/0) from the conduction edge, in eV"}, {"quantity": "the level (+2/0) from the conduction edge once each charge has made the most downhill of its lowest few hops, if any, in eV"}, {"quantity": "the formation energy at charge +2, in eV"}, {"quantity": "the formation energy at charge 0, in eV"}, {"quantity": "the barrier of the lowest hop found at charge 0 (H moves among the metals), in eV", "methods_and_checks": ["Plane-wave PAW DFT, in periodic amorphous cells of about 72 metal atoms that a learned potential quenched and r²SCAN relaxed. r²SCAN found the structures, and the hybrids are single points there. DD-PBE0 has 1/ε∞ of exact exchange, and HISS is a double range-separated hybrid. \"HSE06, relaxed\" is no single point, but has each structure converged again in HSE06. At each charge DFT relaxed starting structures about the site, and for a full shell that stayed there a learned potential proposed more. The lowest form at the site was taken, which needn't be the lowest in the cell. Where hops were searched, it then settled, step by step, into any lower minimum that it reaches with its electrons kept, either over less than 0.2 eV or, if that minimum is no hop away, by a way no higher than its lowest hop. Values are for the settled form unless they say otherwise. At charge 0 only forms with both H on metals were searched, and others may lie lower. At +2, which was searched less widely, the pair is H₂, or one H on metal with a hydroxyl near it. A hop moves an O or H by over 1.5 Å to another site, or changes what an H is bonded to. It keeps any trapped electrons at every minimum and saddle on its way, and in r²SCAN has a barrier back of at least 0.15 eV. Its barrier is r²SCAN's highest saddle over the start, with no zero-point energy or correction for images. Where it has several, those within 0.1 eV of that one were tested too, and some lower ones, as where its prefactor is large. Its rate adds the waiting time over any of them that lengthens the wait by a quarter or more in some method. An untested one may still be the slowest. A rate is along that one way, and counts no time in any minimum but the start. A hop's end may fall further. A single hop may be undone, so these aren't the activation energies of diffusion. A hop is a site's lowest of its sort in r²SCAN, even where the defect would sooner ionise. A site has no value where none of that sort was converged, and may have none where its search suggests a lower one, so those that have one needn't be typical. Nor has it one in a method in which the hop is shallow, with a filled level at its start or a counted saddle over the conduction edge or within 0.3 eV of it. Against the RPA at the same structures, 36 barriers of defects with H were on average 12% lower in r²SCAN, and 7 to 8% in HSE06 and DD-PBE0, while HISS's scattered by 12%. For 24 of bare vacancies, the root mean square difference was 5% in HSE06 and DD-PBE0, 10% in r²SCAN and 14% in HISS. Converged again in cells eight times as large, in r²SCAN at the lower cutoff, 61 barriers moved by 0.10 eV (root mean square; 12% of their mean), and most where the defect rearranges the film widely. Nine more had saddles whose filled level lay over r²SCAN's conduction edge or within 0.3 eV of it, and at least four of those ionised. Even with their electrons kept at the defect, the nine fell by 25% on average (17% in HSE06 at those structures), and two by over 75%. We found no measured barrier or rate that is known to be this defect's, so these values are unchecked. Models of films' anneals and transistors' drift that were built on like calculations have missed their tests against measurements."], "members": [{"member": "cell 1, site 114 (Ga3)", "note": "Its defect led to a lower form of the cell.", "r²SCAN": 1.27, "HSE06": 1.35, "DD-PBE0": 1.42, "HISS": 1.62, "HSE06, relaxed": 1.35}, {"member": "cell 2, site 156 (Ga3)", "r²SCAN": 0.96, "HSE06": 0.93, "DD-PBE0": 0.99, "HISS": 1.06, "HSE06, relaxed": 0.94}, {"member": "cell 3, site 93 (Ga2Zn2)", "r²SCAN": 0.44, "HSE06": 0.39}, {"member": "cell 4, site 104 (Ga2Zn)", "r²SCAN": 0.7, "HSE06": 0.59, "DD-PBE0": 0.53, "HISS": 0.37, "HSE06, relaxed": 0.59}, {"member": "cell 5, site 164 (Ga2Zn)", "r²SCAN": 0.93, "HSE06": 0.96, "DD-PBE0": 1.0, "HISS": 1.07, "HSE06, relaxed": 0.96}, {"member": "cell 6, site 79 (Ga3)", "r²SCAN": 0.94, "HSE06": 0.99, "DD-PBE0": 1.02, "HISS": 1.06, "HSE06, relaxed": 1.0}, {"member": "cell 7, site 112 (Ga2Zn)", "r²SCAN": 0.71, "HSE06": 0.79, "DD-PBE0": 0.88, "HISS": 1.06, "HSE06, relaxed": 0.8}, {"member": "cell 8, site 138 (Ga2Zn2)", "r²SCAN": 0.79, "HSE06": 0.76, "DD-PBE0": 0.75, "HISS": 0.79, "HSE06, relaxed": 0.77}]}, {"quantity": "the barrier of the lowest hop found at charge 0 (from two H on metals to H₂), in eV", "methods_and_checks": ["Plane-wave PAW DFT, in periodic amorphous cells of about 72 metal atoms that a learned potential quenched and r²SCAN relaxed. r²SCAN found the structures, and the hybrids are single points there. DD-PBE0 has 1/ε∞ of exact exchange, and HISS is a double range-separated hybrid. \"HSE06, relaxed\" is no single point, but has each structure converged again in HSE06. At each charge DFT relaxed starting structures about the site, and for a full shell that stayed there a learned potential proposed more. The lowest form at the site was taken, which needn't be the lowest in the cell. Where hops were searched, it then settled, step by step, into any lower minimum that it reaches with its electrons kept, either over less than 0.2 eV or, if that minimum is no hop away, by a way no higher than its lowest hop. Values are for the settled form unless they say otherwise. At charge 0 only forms with both H on metals were searched, and others may lie lower. At +2, which was searched less widely, the pair is H₂, or one H on metal with a hydroxyl near it. A hop moves an O or H by over 1.5 Å to another site, or changes what an H is bonded to. It keeps any trapped electrons at every minimum and saddle on its way, and in r²SCAN has a barrier back of at least 0.15 eV. Its barrier is r²SCAN's highest saddle over the start, with no zero-point energy or correction for images. Where it has several, those within 0.1 eV of that one were tested too, and some lower ones, as where its prefactor is large. Its rate adds the waiting time over any of them that lengthens the wait by a quarter or more in some method. An untested one may still be the slowest. A rate is along that one way, and counts no time in any minimum but the start. A hop's end may fall further. A single hop may be undone, so these aren't the activation energies of diffusion. A hop is a site's lowest of its sort in r²SCAN, even where the defect would sooner ionise. A site has no value where none of that sort was converged, and may have none where its search suggests a lower one, so those that have one needn't be typical. Nor has it one in a method in which the hop is shallow, with a filled level at its start or a counted saddle over the conduction edge or within 0.3 eV of it. Against the RPA at the same structures, 36 barriers of defects with H were on average 12% lower in r²SCAN, and 7 to 8% in HSE06 and DD-PBE0, while HISS's scattered by 12%. For 24 of bare vacancies, the root mean square difference was 5% in HSE06 and DD-PBE0, 10% in r²SCAN and 14% in HISS. Converged again in cells eight times as large, in r²SCAN at the lower cutoff, 61 barriers moved by 0.10 eV (root mean square; 12% of their mean), and most where the defect rearranges the film widely. Nine more had saddles whose filled level lay over r²SCAN's conduction edge or within 0.3 eV of it, and at least four of those ionised. Even with their electrons kept at the defect, the nine fell by 25% on average (17% in HSE06 at those structures), and two by over 75%. We found no measured barrier or rate that is known to be this defect's, so these values are unchecked. Models of films' anneals and transistors' drift that were built on like calculations have missed their tests against measurements."], "members": [{"member": "cell 1, site 114 (Ga3)", "note": "Its defect led to a lower form of the cell.", "r²SCAN": 1.36, "HSE06": 1.49, "DD-PBE0": 1.62, "HISS": 1.83, "HSE06, relaxed": 1.49}, {"member": "cell 3, site 93 (Ga2Zn2)", "r²SCAN": 0.76, "HSE06": 0.82, "DD-PBE0": 0.9, "HISS": 0.94, "HSE06, relaxed": 0.83}, {"member": "cell 4, site 104 (Ga2Zn)", "r²SCAN": 1.37, "HSE06": 1.35, "DD-PBE0": 1.38, "HISS": 1.33, "HSE06, relaxed": 1.35}, {"member": "cell 5, site 164 (Ga2Zn)", "r²SCAN": 1.51, "HSE06": 1.57, "DD-PBE0": 1.65, "HISS": 1.79, "HSE06, relaxed": 1.57}, {"member": "cell 6, site 79 (Ga3)", "r²SCAN": 1.27, "HSE06": 1.32, "DD-PBE0": 1.4, "HISS": 1.53, "HSE06, relaxed": 1.32}, {"member": "cell 7, site 112 (Ga2Zn)", "r²SCAN": 1.6, "HSE06": 1.72, "DD-PBE0": 1.82, "HISS": 1.94, "HSE06, relaxed": 1.73}, {"member": "cell 8, site 138 (Ga2Zn2)", "r²SCAN": 1.42, "HSE06": 1.48, "DD-PBE0": 1.57, "HISS": 1.67, "HSE06, relaxed": 1.47}], "agreement": {"margin": 0.05, "all methods": {"on_each_member's_sign": {"agree": 7, "disagree": 0}, "on_each_pair's_order": {"agree": 16, "disagree": 2, "too_close_to_tell": 3}}, "HSE06 against r²SCAN": {"on_each_member's_sign": {"agree": 7, "disagree": 0}, "on_each_pair's_order": {"agree": 17, "disagree": 0, "too_close_to_tell": 4}, "mean_difference": 0.0657, "mean_absolute_difference_as_percent_of_the_mean_size": 5.4, "mean_absolute_difference_in_changes_between_members_as_percent_of_their_mean_size": 19.3}, "DD-PBE0 against r²SCAN": {"on_each_member's_sign": {"agree": 7, "disagree": 0}, "on_each_pair's_order": {"agree": 16, "disagree": 0, "too_close_to_tell": 5}, "mean_difference": 0.15, "mean_absolute_difference_as_percent_of_the_mean_size": 11.3, "mean_absolute_difference_in_changes_between_members_as_percent_of_their_mean_size": 30.7}, "HISS against r²SCAN": {"on_each_member's_sign": {"agree": 7, "disagree": 0}, "on_each_pair's_order": {"agree": 16, "disagree": 2, "too_close_to_tell": 3}, "mean_difference": 0.249, "mean_absolute_difference_as_percent_of_the_mean_size": 19.6, "mean_absolute_difference_in_changes_between_members_as_percent_of_their_mean_size": 61.4}, "HSE06, relaxed against r²SCAN": {"on_each_member's_sign": {"agree": 7, "disagree": 0}, "on_each_pair's_order": {"agree": 17, "disagree": 0, "too_close_to_tell": 4}, "mean_difference": 0.0671, "mean_absolute_difference_as_percent_of_the_mean_size": 5.5, "mean_absolute_difference_in_changes_between_members_as_percent_of_their_mean_size": 20.6}}}, {"quantity": "the barrier of the lowest hop found at charge 0 (from two H on metals to one H on metal and a hydroxyl), in eV", "methods_and_checks": ["Plane-wave PAW DFT, in periodic amorphous cells of about 72 metal atoms that a learned potential quenched and r²SCAN relaxed. r²SCAN found the structures, and the hybrids are single points there. DD-PBE0 has 1/ε∞ of exact exchange, and HISS is a double range-separated hybrid. \"HSE06, relaxed\" is no single point, but has each structure converged again in HSE06. At each charge DFT relaxed starting structures about the site, and for a full shell that stayed there a learned potential proposed more. The lowest form at the site was taken, which needn't be the lowest in the cell. Where hops were searched, it then settled, step by step, into any lower minimum that it reaches with its electrons kept, either over less than 0.2 eV or, if that minimum is no hop away, by a way no higher than its lowest hop. Values are for the settled form unless they say otherwise. At charge 0 only forms with both H on metals were searched, and others may lie lower. At +2, which was searched less widely, the pair is H₂, or one H on metal with a hydroxyl near it. A hop moves an O or H by over 1.5 Å to another site, or changes what an H is bonded to. It keeps any trapped electrons at every minimum and saddle on its way, and in r²SCAN has a barrier back of at least 0.15 eV. Its barrier is r²SCAN's highest saddle over the start, with no zero-point energy or correction for images. Where it has several, those within 0.1 eV of that one were tested too, and some lower ones, as where its prefactor is large. Its rate adds the waiting time over any of them that lengthens the wait by a quarter or more in some method. An untested one may still be the slowest. A rate is along that one way, and counts no time in any minimum but the start. A hop's end may fall further. A single hop may be undone, so these aren't the activation energies of diffusion. A hop is a site's lowest of its sort in r²SCAN, even where the defect would sooner ionise. A site has no value where none of that sort was converged, and may have none where its search suggests a lower one, so those that have one needn't be typical. Nor has it one in a method in which the hop is shallow, with a filled level at its start or a counted saddle over the conduction edge or within 0.3 eV of it. Against the RPA at the same structures, 36 barriers of defects with H were on average 12% lower in r²SCAN, and 7 to 8% in HSE06 and DD-PBE0, while HISS's scattered by 12%. For 24 of bare vacancies, the root mean square difference was 5% in HSE06 and DD-PBE0, 10% in r²SCAN and 14% in HISS. Converged again in cells eight times as large, in r²SCAN at the lower cutoff, 61 barriers moved by 0.10 eV (root mean square; 12% of their mean), and most where the defect rearranges the film widely. Nine more had saddles whose filled level lay over r²SCAN's conduction edge or within 0.3 eV of it, and at least four of those ionised. Even with their electrons kept at the defect, the nine fell by 25% on average (17% in HSE06 at those structures), and two by over 75%. We found no measured barrier or rate that is known to be this defect's, so these values are unchecked. Models of films' anneals and transistors' drift that were built on like calculations have missed their tests against measurements."], "members": [{"member": "cell 1, site 114 (Ga3)", "note": "Its defect led to a lower form of the cell.", "r²SCAN": 1.36, "HSE06": 1.44, "DD-PBE0": 1.55, "HISS": 1.69, "HSE06, relaxed": 1.44}, {"member": "cell 2, site 156 (Ga3)", "r²SCAN": 1.48, "HSE06": 1.51, "DD-PBE0": 1.59, "HISS": 1.72, "HSE06, relaxed": 1.51}, {"member": "cell 3, site 93 (Ga2Zn2)", "r²SCAN": 1.79, "HSE06": 1.82, "DD-PBE0": 1.89, "HISS": 2.03, "HSE06, relaxed": 1.82}, {"member": "cell 4, site 104 (Ga2Zn)", "r²SCAN": 1.69, "HSE06": 1.76, "DD-PBE0": 1.83, "HISS": 1.89, "HSE06, relaxed": 1.75}, {"member": "cell 5, site 164 (Ga2Zn)", "r²SCAN": 1.19, "HSE06": 1.25, "DD-PBE0": 1.36, "HISS": 1.53, "HSE06, relaxed": 1.26}, {"member": "cell 6, site 79 (Ga3)", "r²SCAN": 2.2, "HSE06": 2.21, "DD-PBE0": 2.28, "HISS": 2.42, "HSE06, relaxed": 2.21}, {"member": "cell 7, site 112 (Ga2Zn)", "r²SCAN": 2.35, "HSE06": 2.49, "DD-PBE0": 2.63, "HISS": 2.82, "HSE06, relaxed": 2.49}, {"member": "cell 8, site 138 (Ga2Zn2)", "r²SCAN": 1.7, "HSE06": 1.75, "DD-PBE0": 1.83, "HISS": 1.91, "HSE06, relaxed": 1.75}], "agreement": {"margin": 0.05, "all methods": {"on_each_member's_sign": {"agree": 8, "disagree": 0}, "on_each_pair's_order": {"agree": 26, "disagree": 0, "too_close_to_tell": 2}}, "HSE06 against r²SCAN": {"on_each_member's_sign": {"agree": 8, "disagree": 0}, "on_each_pair's_order": {"agree": 27, "disagree": 0, "too_close_to_tell": 1}, "mean_difference": 0.0587, "mean_absolute_difference_as_percent_of_the_mean_size": 3.4, "mean_absolute_difference_in_changes_between_members_as_percent_of_their_mean_size": 9.7}, "DD-PBE0 against r²SCAN": {"on_each_member's_sign": {"agree": 8, "disagree": 0}, "on_each_pair's_order": {"agree": 26, "disagree": 0, "too_close_to_tell": 2}, "mean_difference": 0.15, "mean_absolute_difference_as_percent_of_the_mean_size": 8.7, "mean_absolute_difference_in_changes_between_members_as_percent_of_their_mean_size": 15.4}, "HISS against r²SCAN": {"on_each_member's_sign": {"agree": 8, "disagree": 0}, "on_each_pair's_order": {"agree": 26, "disagree": 0, "too_close_to_tell": 2}, "mean_difference": 0.281, "mean_absolute_difference_as_percent_of_the_mean_size": 16.4, "mean_absolute_difference_in_changes_between_members_as_percent_of_their_mean_size": 21.6}, "HSE06, relaxed against r²SCAN": {"on_each_member's_sign": {"agree": 8, "disagree": 0}, "on_each_pair's_order": {"agree": 27, "disagree": 0, "too_close_to_tell": 1}, "mean_difference": 0.0587, "mean_absolute_difference_as_percent_of_the_mean_size": 3.4, "mean_absolute_difference_in_changes_between_members_as_percent_of_their_mean_size": 9.7}}}, {"quantity": "the energy of filling the same site's vacancy from H₂, from charge 0 to 0, for each H and with electrons at the conduction edge, in eV", "methods_and_checks": ["Plane-wave PAW DFT, in periodic amorphous cells of about 72 metal atoms that a learned potential quenched and r²SCAN relaxed. r²SCAN found the structures, and the hybrids are single points there. DD-PBE0 has 1/ε∞ of exact exchange, and HISS is a double range-separated hybrid. \"HSE06, relaxed\" is no single point, but has each structure converged again in HSE06. At each charge DFT relaxed starting structures about the site, and for a full shell that stayed there a learned potential proposed more. The lowest form at the site was taken, which needn't be the lowest in the cell. Where hops were searched, it then settled, step by step, into any lower minimum that it reaches with its electrons kept, either over less than 0.2 eV or, if that minimum is no hop away, by a way no higher than its lowest hop. Values are for the settled form unless they say otherwise. At charge 0 only forms with both H on metals were searched, and others may lie lower. At +2, which was searched less widely, the pair is H₂, or one H on metal with a hydroxyl near it. A formation energy has the Fermi level at the conduction edge, counts O from ½O₂ and H from ½H₂ at rest, and has Kumagai and Oba's correction for a charge's images. A level (q/q′) is the Fermi level at which those charges tie. Levels are counted from the same method's conduction edge in the perfect cell, with its atoms at rest, so a negative one is in the gap and a positive one in the band. A site that has no such form, as one that traps nothing, has no value. From each method's conduction edge, 29 levels lay on average 0.57 eV higher in r²SCAN than in the RPA with G₀W₀'s edge, and 0.40 higher in HSE06 (19 and 14% of G₀W₀'s gap). DD-PBE0's and HISS's differed from the RPA's by 2 and 5% of it (root mean squares), though their gaps are 17% wider. In a larger sample r²SCAN's offset from the RPA was about 60% greater in Ga₂O₃ than in In-rich films, and HSE06's 35% (from seven and eight levels), so both probably understate a fall in levels with Ga. Shallow forms may ionise in a larger cell, and are commonest in films with little Ga. We found no measured thermodynamic level or formation energy of this defect in an amorphous film, so those and their trends with composition are unchecked. HSE06's gap of amorphous InGaZnO₄ is 21% under measured ones, and DD-PBE0's and HISS's are 8 to 9% over."], "members": [{"member": "cell 2, site 156 (Ga3)", "r²SCAN": -0.09, "HSE06": -0.04, "DD-PBE0": -0.1, "HISS": -0.15, "HSE06, relaxed": -0.04}, {"member": "cell 3, site 93 (Ga2Zn2)", "r²SCAN": 0.07, "HSE06": 0.13, "DD-PBE0": 0.09, "HISS": 0.06, "HSE06, relaxed": 0.13}, {"member": "cell 4, site 104 (Ga2Zn)", "r²SCAN": 0.16, "HSE06": 0.25, "DD-PBE0": 0.24, "HSE06, relaxed": 0.25}, {"member": "cell 5, site 164 (Ga2Zn)", "r²SCAN": -0.03, "HSE06": 0.0, "DD-PBE0": -0.06, "HISS": -0.15, "HSE06, relaxed": 0.0}, {"member": "cell 6, site 79 (Ga3)", "r²SCAN": -0.03, "HSE06": -0.03, "DD-PBE0": -0.1, "HISS": -0.22, "HSE06, relaxed": -0.03}, {"member": "cell 7, site 112 (Ga2Zn)", "r²SCAN": 0.18, "HSE06": 0.23, "DD-PBE0": 0.2, "HISS": 0.2, "HSE06, relaxed": 0.23}]}, {"quantity": "the energy of filling the same site's vacancy from H₂, from charge +2 to 0, for each H and with electrons at the conduction edge, in eV", "methods_and_checks": ["Plane-wave PAW DFT, in periodic amorphous cells of about 72 metal atoms that a learned potential quenched and r²SCAN relaxed. r²SCAN found the structures, and the hybrids are single points there. DD-PBE0 has 1/ε∞ of exact exchange, and HISS is a double range-separated hybrid. \"HSE06, relaxed\" is no single point, but has each structure converged again in HSE06. At each charge DFT relaxed starting structures about the site, and for a full shell that stayed there a learned potential proposed more. The lowest form at the site was taken, which needn't be the lowest in the cell. Where hops were searched, it then settled, step by step, into any lower minimum that it reaches with its electrons kept, either over less than 0.2 eV or, if that minimum is no hop away, by a way no higher than its lowest hop. Values are for the settled form unless they say otherwise. At charge 0 only forms with both H on metals were searched, and others may lie lower. At +2, which was searched less widely, the pair is H₂, or one H on metal with a hydroxyl near it. A formation energy has the Fermi level at the conduction edge, counts O from ½O₂ and H from ½H₂ at rest, and has Kumagai and Oba's correction for a charge's images. A level (q/q′) is the Fermi level at which those charges tie. Levels are counted from the same method's conduction edge in the perfect cell, with its atoms at rest, so a negative one is in the gap and a positive one in the band. A site that has no such form, as one that traps nothing, has no value. From each method's conduction edge, 29 levels lay on average 0.57 eV higher in r²SCAN than in the RPA with G₀W₀'s edge, and 0.40 higher in HSE06 (19 and 14% of G₀W₀'s gap). DD-PBE0's and HISS's differed from the RPA's by 2 and 5% of it (root mean squares), though their gaps are 17% wider. In a larger sample r²SCAN's offset from the RPA was about 60% greater in Ga₂O₃ than in In-rich films, and HSE06's 35% (from seven and eight levels), so both probably understate a fall in levels with Ga. Shallow forms may ionise in a larger cell, and are commonest in films with little Ga. We found no measured thermodynamic level or formation energy of this defect in an amorphous film, so those and their trends with composition are unchecked. HSE06's gap of amorphous InGaZnO₄ is 21% under measured ones, and DD-PBE0's and HISS's are 8 to 9% over."], "members": [{"member": "cell 2, site 156 (Ga3)", "r²SCAN": 0.0, "HSE06": -0.24, "DD-PBE0": -0.83, "HISS": -0.67}, {"member": "cell 3, site 93 (Ga2Zn2)", "r²SCAN": -0.03, "HSE06": -0.22, "DD-PBE0": -0.78, "HISS": -0.59, "HSE06, relaxed": -0.24}, {"member": "cell 4, site 104 (Ga2Zn)", "HSE06": -0.48, "DD-PBE0": -1.02, "HISS": -0.79}, {"member": "cell 5, site 164 (Ga2Zn)", "r²SCAN": -0.38, "HSE06": -0.58, "DD-PBE0": -1.15, "HISS": -0.97, "HSE06, relaxed": -0.6}, {"member": "cell 6, site 79 (Ga3)", "r²SCAN": -0.43, "HSE06": -0.69, "DD-PBE0": -1.31, "HISS": -1.23, "HSE06, relaxed": -0.71}, {"member": "cell 7, site 112 (Ga2Zn)", "r²SCAN": -0.12, "DD-PBE0": -0.94, "HISS": -0.77, "HSE06, relaxed": -0.4}]}]}